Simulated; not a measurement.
{"formula": "BaPd5Sb2", "space_group": "Immm", "property": "Mössbauer parameters", "of": {"nucleus": "121Sb"}, "method": {"name": "r²SCAN", "program": "dft", "known_error": "In our tests its isomer shifts missed 16 measured ones by 0.5 mm/s on average, and its quadrupole couplings missed 83 measured ones of various elements, three of them Sb's, by 10% in the median."}, "notes": ["The parameters are for atoms at rest. Velocities are for the γ ray of 37.13 keV. The coupling is eQVzz, for the ground level's tabulated quadrupole moment Q of −543 mb (Stone, IAEA, INDC(NDS)-0833, 2021).", "The isomer shift is against InSb, from the density at the nucleus by a straight line that is fitted to the measured shifts of 16 sites. In our tests that line put InSb itself at +0.47 mm/s, and not at zero. How well it ranks similar crystals hasn't been tested.", "Spin–orbit coupling is left out, which can move the gradients at and beside Sb. In our tests it moved some heavy elements' by next to nothing, and Bi's in Bi₂Se₃ by over half.", "Where the asymmetry is near 1, the signs and Vzz's axis say little."], "structure": {"cell": {"a": 4.28, "b": 7.292, "c": 10.73}, "sites": [["Ba", "2a", 0, 0, 0], ["Pd", "2d", 0.5, 0, 0.5], ["Pd", "8l", 0, 0.1872, 0.3604], ["Sb", "4j", 0.5, 0, 0.2602]], "relaxed_in": "r²SCAN", "starting_structure": "a calculated one from the Alexandria database"}, "values": {"sites": {"Sb": {"isomer_shift_mm_per_s": 1.47, "quadrupole_coupling_mm_per_s": 8.19, "Vzz_1e21_V_per_m2": -18.7, "asymmetry": 0.84, "Vzz_axis": "along c (towards a neighbouring Pd)"}}}, "ground_state": {"method": "r²SCAN", "program": "dft", "energy_above_hull_meV_per_atom": 68, "magnetic_order": "none"}, "notes_on_the_results": {"notes": ["By Löwdin's projections, Sb's valence shell holds 1.52 s and 3.42 p electrons, of which the p orbital along the axis of Vzz holds 1.24 electrons, and the two across it 1.09 each on average. These counts move charge from anions to cations, so they compare only between sites with like neighbours, and to about 0.03 electron. In our tests an imbalance of under 0.2 electron followed the gradient poorly. In a few test crystals an s electron was worth about −19 mm/s of shift, and a p electron +1."]}, "run_times": {"this_property": ["r²SCAN single point with electric field gradients, 2 runs (8 atoms): 14 s (1,080 k-points) and 20 s (2,400 k-points) on 16 vCPUs (AMD EPYC).", "r²SCAN single point (8 atoms, 540 k-points): 32 s on 4 vCPUs (AMD EPYC).", "Together these used 11 vCPU-minutes."]}}